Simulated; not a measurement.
{"formula": "PbNb(PO4)2", "space_group": "C2/m", "property": "magnetic ground state among collinear orders", "method": {"name": "r²SCAN", "program": "dft", "known_error": "On insulators without a U in our tests, it told rightly whether a magnet has a net moment or is an antiferromagnet in 124 of 135, missed measured ordered moments by 0.4 μB on average, and gave an order to 9 of 22 that really have none. Its competing phases and elements may have used any of our builds. Put on one zero, their energies agreed within 0.13 meV per atom in nine of ten, but about one magnetic run in fifty ended in another state."}, "notes": ["The moments are spins alone, and a site's is that within a sphere whose radius is about 0.4 of its atom's shortest bond. That holds only a third to three quarters of a 4d or 5d ion's spin.", "The values with spin–orbit coupling rest on a further run, with no atom moved and the spins started along c. All the others leave it out."], "caution": "Some of these results are doubtful; see the notes after them.", "structure": {"cell": {"a": 8.277, "b": 5.295, "c": 7.622, "beta": 93.65}, "sites": [["Pb", "2a", 0, 0, 0], ["Nb", "2c", 0, 0, 0.5], ["P", "4i", 0.3634, 0, 0.7265], ["O", "4i", 0.2301, 0, 0.5735], ["O", "4i", 0.299, 0, 0.9067], ["O", "8j", 0.034, 0.2594, 0.2983]], "relaxed_in": "r²SCAN", "starting_structure": "a calculated one from the Alexandria database"}, "values": {"magnetic_order": "antiferromagnetic", "kind_of_order_is_decided_in_this_method": true, "net_moment_μB_per_formula_unit": 0.0, "site_moments_μB": {"Nb": [0.45, -0.45]}, "with_spin_orbit": {"sizes_of_spin_moments_μB": {"Nb": 0.45}}, "without_it_on_the_same_k_points": {"sizes_of_spin_moments_μB": {"Nb": 0.45}}, "list_of_orders": [{"order": "the ground state's order (spins opposed in half of the Nb–Nb pairs at 4.91 Å and all at 7.62 Å)", "energy_meV_per_magnetic_atom": -11.5}, {"order": "spins opposed in half of the Nb–Nb pairs at 4.91 Å and none at 7.62 Å", "energy_meV_per_magnetic_atom": -9.5}, {"order": "spins opposed in none of the Nb–Nb pairs at 4.91 Å and all at 7.62 Å", "energy_meV_per_magnetic_atom": -2.1}, {"order": "spins opposed in all of the Nb–Nb pairs at 4.91 Å and all at 7.62 Å", "energy_meV_per_magnetic_atom": -1.9}, {"order": "parallel spins", "energy_meV_per_magnetic_atom": 0}]}, "ground_state": {"method": "r²SCAN", "program": "dft", "energy_above_hull_meV_per_atom": 36}, "notes_on_the_results": {"notes": ["By their coarse meshes of k-points, the list's energies can be several meV off.", "Spins are opposed in half of the Nb–Nb pairs at 4.91 Å and in all at 5.30 Å. The spins form alternating (1 1 −1) layers, 3.9 Å apart.", "This is the lowest state found from seven collinear starts. The list's distances and energies, per Nb, are from rougher runs with fewer k-points, on the structure relaxed from parallel spins. With the two compared states relaxed and with the full k-points, this state lies 11.5 meV per Nb below parallel spins. The list leaves out further states, from +0.2 up.", "Without a U, the gap in r²SCAN of a compound with moments on an open d shell can be several times too narrow."]}}